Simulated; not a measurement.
{"formula": "S2O6I2F2", "space_group": "P2_12_12_1", "property": "spin–orbit splittings at the band edges", "method": {"name": "r²SCAN with spin–orbit coupling", "program": "dft", "known_error": "In our tests on 11 semiconductors with no atom heavier than tellurium, r²SCAN's split-off energies were typically 5% under the measured ones (in Carrier and Wei, arXiv:cond-mat/0403409), while its gaps are usually too narrow, and its spin splittings have had only one test against measurement (Sakano et al., arXiv:1205.3005)."}, "notes": ["The bands, and so the gap, were made self-consistent with spin–orbit coupling, with no atom moved.", "Coordinates of k are in the reciprocal axes of the conventional cell.", "The remaining notes are on the crystal's structure and ground state.", "The gap in r²SCAN+rVV10 is typically 20 to 30% too narrow, by our tests.", "With spin–orbit coupling a gap in r²SCAN+rVV10 is usually too narrow, so it needn't be nearer the real one than the gap without."], "caution": "The crystal's structure or ground state is in some doubt; see the notes after the results.", "structure": {"cell": {"a": 5.308, "b": 11.76, "c": 13.518}, "sites": [["S", "4a", 0.0588, 0.1752, 0.1587], ["S", "4a", 0.1719, 0.6014, 0.9922], ["I", "4a", 0.0646, 0.0413, 0.8375], ["I", "4a", 0.2101, 0.1826, 0.6923], ["O", "4a", 0.0422, 0.2766, 0.2309], ["O", "4a", 0.0077, 0.6635, 0.0565], ["O", "4a", 0.0918, 0.5814, 0.3114], ["O", "4a", 0.0658, 0.408, 0.5205], ["O", "4a", 0.1547, 0.6332, 0.8863], ["O", "4a", 0.1837, 0.8378, 0.6328], ["F", "4a", 0.071, 0.4768, 0.9938], ["F", "4a", 0.0759, 0.7272, 0.434]], "relaxed_in": "r²SCAN+rVV10", "starting_structure": "a calculated one from the Materials Project"}, "values": {"r²SCAN_gap_without_the_coupling_eV": 2.34, "r²SCAN_gap_with_the_coupling_eV": 2.18, "valence_top_at": "near k = (0, 0, 0.33)", "conduction_bottom_at": "near k = (0.33, 0, 0)", "valence_spin_splitting_meV": 9, "valence_spin_splitting_coefficient_α_eV_Å": 0.06, "conduction_spin_splitting_meV": 77, "conduction_spin_splitting_coefficient_α_eV_Å": 0.3}, "ground_state": {"method": "r²SCAN+rVV10", "program": "dft", "energy_above_hull_meV_per_atom": 0, "magnetic_order": "none"}, "notes_on_the_results": {"notes": ["Without the coupling, neither edge is a threefold level that lies clear of the other bands, so no split-off energy is given.", "Spins at the valence edge: the band's two branches lie 8.7 meV apart. The edge lies 0.077 Å⁻¹ from the zone-boundary point k = (0, 0, 0.5), where time reversal makes them meet, and 2.5 meV higher than the band there. Near that point they part by 2αk, with a linear coefficient α of 0.06 eV Å along [0 0 1] and next to nothing across it. The spins keep mostly to one axis, along [0 0 1]. Their component along it makes up 100% of their squared length, with each direction of k weighted by its splitting squared. Rashba's pattern makes up 0% of the spins' squared length, with the same weights.", "Spins at the conduction edge: the band's two branches lie 77 meV apart. The edge lies 0.197 Å⁻¹ from the zone-boundary point k = (0.5, 0, 0), where time reversal makes them meet, and 37 meV lower than the band there. Near that point they part by 2αk, with a linear coefficient α of 0.30 eV Å along [1 0 0] and next to nothing across it. The spins keep mostly to one axis, along [1 0 0]. Their component along it makes up 100% of their squared length, with each direction of k weighted by its splitting squared. Rashba's pattern makes up 0% of the spins' squared length, with the same weights.", "The remaining notes are on the crystal's structure and ground state.", "The ground state's band edges weren't searched for again with spin–orbit coupling, so its gap with that may be too wide."]}, "run_times": {"this_property": ["r²SCAN single point (48 atoms, 12 k-points): 32 s on 4 vCPUs (AMD EPYC).", "r²SCAN single point (48 atoms, 60 k-points): 32 s on 16 vCPUs (AMD EPYC).", "r²SCAN single point with band energies, 2 runs (48 atoms, 12 k-points): 26 s (bands at 21 k-points) and 51 s (bands at 57 k-points) on 16 vCPUs (AMD EPYC).", "r²SCAN+SOC single point with band energies (48 atoms, 12 k-points, with a search for the band edges over many further k-points): 5.7 min on 16 vCPUs (AMD EPYC).", "Together these used 2.0 vCPU-hours."]}}